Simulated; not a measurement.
{"formula": "SrFe2(SeO3)4", "space_group": "P2/m", "property": "electric field gradients and quadrupole couplings", "method": {"name": "r²SCAN+U (U = 2.5 eV on Fe)", "program": "dft", "known_error": "In our tests on 74 crystals, none a known magnet or with a U, 83 quadrupole couplings lay typically 10% from the measured ones, but small ones can be far off, and in four salts with nearly degenerate d orbitals Fe's Mössbauer splittings were mostly 1.6 to 3 times too large."}, "notes": ["The gradients are for atoms at rest. Vzz is the tensor's principal value of largest size. A coupling is the size of eQVzz/h, for the isotope's tabulated quadrupole moment Q (Stone, IAEA, INDC(NDS)-0833, 2021). A site's number counts its element's sites in the structure's order.", "The gradients are those of the magnetic state, whose order, uneven filling of the orbitals or slight distortion can give a site a gradient or an asymmetry that the structure's symmetry forbids. Where it makes a site's atoms differ, the largest is given. An NQR line leaves out the hyperfine field of that order, which would split it.", "The remaining notes are on the crystal's structure and ground state.", "In our tests on oxides, the gap in r²SCAN with a U missed measured ones by 0.5 eV on average, and was about as often too wide as too narrow.", "r²SCAN+U can choose the wrong magnetic order, or give one to a crystal that really has none."], "caution": "Some of these results are doubtful; see the notes after them.", "structure": {"cell": {"a": 7.109, "b": 5.403, "c": 7.184, "beta": 91.5}, "sites": [["Sr", "1a", 0, 0, 0], ["Fe", "1c", 0, 0, 0.5], ["Fe", "1e", 0.5, 0.5, 0], ["Se", "2m", 0.4114, 0, 0.7789], ["Se", "2n", 0.2066, 0.5, 0.3909], ["O", "2m", 0.269, 0, 0.5873], ["O", "2n", 0.3942, 0.5, 0.254], ["O", "4o", 0.0727, 0.2567, 0.3063], ["O", "4o", 0.3173, 0.234, 0.9103]], "relaxed_in": "r²SCAN+U (U = 2.5 eV on Fe)", "starting_structure": "a calculated one from the Materials Project"}, "values": {"sites": {"Sr": {"Vzz_1e21_V_per_m2": 2.41, "asymmetry": 0.94, "isotope": "87Sr", "quadrupole_coupling_size_MHz": 17.8, "highest_NQR_line_MHz": 2.74}, "Fe1": {"Vzz_1e21_V_per_m2": 1.13, "asymmetry": 0.96}, "Fe2": {"Vzz_1e21_V_per_m2": 1.67, "asymmetry": 0.71}, "Se1": {"Vzz_1e21_V_per_m2": -35.9, "asymmetry": 0.0}, "Se2": {"Vzz_1e21_V_per_m2": -36.0, "asymmetry": 0.0}, "O1": {"Vzz_1e21_V_per_m2": 14.1, "asymmetry": 0.05, "Vzz_axis": "towards a neighbouring Se", "isotope": "17O", "quadrupole_coupling_size_MHz": 8.72, "highest_NQR_line_MHz": 2.61}, "O2": {"Vzz_1e21_V_per_m2": 14.3, "asymmetry": 0.01, "Vzz_axis": "towards a neighbouring Se", "isotope": "17O", "quadrupole_coupling_size_MHz": 8.88, "highest_NQR_line_MHz": 2.66}, "O3": {"Vzz_1e21_V_per_m2": 13.4, "asymmetry": 0.37, "Vzz_axis": "towards a neighbouring Se", "isotope": "17O", "quadrupole_coupling_size_MHz": 8.31, "highest_NQR_line_MHz": 2.43}, "O4": {"Vzz_1e21_V_per_m2": 13.7, "asymmetry": 0.38, "Vzz_axis": "towards a neighbouring Se", "isotope": "17O", "quadrupole_coupling_size_MHz": 8.45, "highest_NQR_line_MHz": 2.47}}}, "ground_state": {"method": "r²SCAN+U", "program": "dft", "energy_above_hull_meV_per_atom": 5, "magnetic_order": "antiferromagnetic"}, "notes_on_the_results": {"notes": ["By Löwdin's projections, O1's p orbital along the axis of Vzz holds 1.43 electrons, and the two across it 1.81 each on average; O2's p orbital along the axis of Vzz holds 1.43 electrons, and the two across it 1.81 each on average; O4's p orbital along the axis of Vzz holds 1.42 electrons, and the two across it 1.79 each on average. These counts move charge from anions to cations, so they compare only between sites with like neighbours, and to about 0.03 electron. In our tests such counts followed large changes of a gradient, but not always those of about 10%.", "Where the asymmetry is near 1, Vzz's sign and axis say little."]}, "run_times": {"this_property": ["r²SCAN+U single point with electric field gradients (38 atoms, 84 k-points, spin-polarised): 2.0 min on 16 vCPUs (AMD EPYC).", "r²SCAN+U single point (38 atoms, 84 k-points, spin-polarised): 3.5 min on 16 vCPUs (AMD EPYC).", "Together these used 89 vCPU-minutes."]}}